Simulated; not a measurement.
{"formula": "Pd2US4", "space_group": "I4_1/a", "property": "refractive index and optical absorption", "method": {"name": "r²SCAN by independent particles, moved to HSE06's gap, without excitons, local fields, phonons or spin–orbit coupling", "program": "dft", "known_error": "We have no test on magnets, and in our tests on 54 other crystals with direct gaps over 1.2 eV, it missed the refractive index measured below the gap by 3% on average."}, "notes": ["Spin–orbit coupling, which is left out, splits a partly filled f shell, and may change the gap and this spectrum markedly.", "The onsets share the error of HSE06's gap. We have no test on such magnets, and in our tests on four magnetic dioxides of actinides HSE06 missed the measured gap by 0.3 eV on average.", "Coordinates of k are in the reciprocal axes of the conventional cell.", "The remaining notes are on the crystal's structure and ground state.", "A partly filled 5f shell has several states in r²SCAN, and a calculation can end in one that is up to 0.1 eV per atom above the lowest, with another gap and another ranking of the magnetic orders.", "The ground state's moments on uranium are the spins alone, without the orbital moments that spin–orbit coupling brings. The real moments on uranium, and their order, may be quite different, or they may vanish.", "r²SCAN puts the filled 5f levels of uranium too high and the empty ones too low, so the real gap may be much wider than r²SCAN's.", "The ground state's two gaps alone don't show whether spin–orbit coupling has inverted the bands.", "With spin–orbit coupling a gap in r²SCAN is usually too narrow, unless the bands are inverted, so it needn't be nearer the real one than the gap without.", "r²SCAN can choose the wrong magnetic order, or give one to a crystal that really has none."], "caution": "Some of these results are doubtful; see the notes after them.", "values": {"refractive_index_at_long_wavelengths": 3.29, "electronic_permittivity": 10.8, "refractive_index_at_589_nm": 3.79, "refractive_index_at_589_nm_by_polarisation": {"across c": 3.94, "along c": 3.49}, "birefringence_at_long_wavelengths": 0.357, "birefringence_at_589_nm": 0.452, "abbe_number": null, "onset_of_direct_absorption_at_1_per_μm_eV": 1.57, "onset_above_band_gap_eV": 0.01, "onset_of_direct_absorption_at_10_per_μm_eV": 1.8, "direct_absorption_at_589_nm_per_μm": 6.4, "efficiency_of_an_ideal_solar_cell_0.5_μm_thick_by_direct_absorption_percent": 30.8}, "structure": {"origin_choice": 2, "cell": {"a": 6.792, "c": 11.876}, "sites": [["Pd", "8c", 0, 0, 0], ["U", "4b", 0, 0.25, 0.625], ["S", "16f", 0.1505, 0.0516, 0.8242]], "relaxed_in": "r²SCAN", "starting_structure": "a calculated one from the Materials Project"}, "ground_state": {"method": "r²SCAN", "program": "dft", "energy_above_hull_meV_per_atom": 7, "magnetic_order": "ferromagnetic"}, "notes_on_the_results": {"notes": ["Every transition is moved up by 0.94 eV, which makes the least direct gap 1.57 eV, as in HSE06. That is also its band gap.", "The transition across r²SCAN's least direct gap, at a point near k = (0.3, 0.19, 1), is forbidden or nearly so: its Kane energy 2|p|²/m is under 0.01 eV. The first transition at that point whose mean Kane energy is 1 eV or more lies 2.00 eV higher.", "The polarisations' onsets lie close together: their spread, from where one reaches 1 per μm to where all do, is 0.03 eV.", "Up to 9 eV, the mean ε₂, smoothed, has peaks of 4.2 at 1.9 eV and 13 at 3.5 eV.", "Light of 589 nm lies above the direct gap, so the index there is the real part of a complex one, which we haven't tested and which can change fast with the wavelength. The mean index rises by 0.4752 from 656 to 486 nm, for an Abbe number of 5.9, which doesn't count, since the crystal absorbs at or near those wavelengths.", "Sunlight (AM1.5G) offers 26.6 mA/cm² above the band gap of 1.57 eV, of which a film 500 nm thick on a mirror, with no reflection at its front, absorbs 26.3. With only the radiative loss of a perfect absorber with that gap, a film's efficiency would be 30.8%. That is as uncertain as the absorption near the edge.", "The shift exceeds the gap that it corrects, so the strength of the absorption near the edge is uncertain. Where that absorption is strong, the index is uncertain too, even at long wavelengths. In a magnet one shift for all transitions is crude, and those within an ion's own shell, which colour many such crystals, are missing. With uranium, spin–orbit coupling could lower the edge by anything from almost nothing to about 1.2 eV, depending on which states form it. If p, d or f levels of uranium form a band edge, spin–orbit coupling mixes them, which can brighten a weak or forbidden transition, though not one that parity forbids. r²SCAN misplaces the f levels of uranium, so the transitions from or to them are unreliable."]}, "run_times": {"this_property": ["HSE06 single point with band energies, 2 runs (14 atoms, 3×3×3 k-mesh, bands at 9 k-points, spin-polarised): 4.3 to 9.7 min each on 16 vCPUs (AMD EPYC).", "PBEsol+U single point, 2 runs (14 atoms, 16 k-points, spin-polarised): 23 to 38 s each on 4 vCPUs (AMD EPYC).", "PBEsol+U search for the lowest filling of the orbitals (14 atoms, 16 k-points, spin-polarised, light settings): 8.2 min on 4 vCPUs (AMD EPYC).", "r²SCAN single point with independent-particle optics, 2 runs (14 atoms, 128 k-points, spin-polarised): 34 s (1 k-point for the optics, 64 empty bands) and 4.5 min (98 empty bands) on 16 vCPUs (AMD EPYC).", "Together these used 5.7 vCPU-hours."]}}